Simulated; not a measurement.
{"formula": "NaCuIrBr6", "space_group": "P-31c", "property": "magnetocrystalline anisotropy and orbital moments", "method": {"name": "r²SCAN with spin–orbit coupling, by second variation with a local stand-in for r²SCAN's exchange–correlation kernel in the spins' response", "program": "dft", "known_error": "On 20 ferromagnetic metals in our tests, given their measured structures and orders, it had the measured easy direction for 15 and the anisotropy constant within a factor of two for 10, but another order can reverse its sign."}, "notes": ["These values belong to the calculated collinear order, which may well not be the real one, and another order would have others.", "The finest k-mesh has 864 points, with 247 empty bands and a smearing of 0.1 eV.", "The remaining notes are on the crystal's structure and ground state.", "r²SCAN binds monovalent Cu in halides too weakly against divalent Cu and the metal, by 0.3 to 0.5 eV for each Cu atom in our tests against measurement. So it makes the real CuCl, CuBr and CuI unstable, and halides with less Cu too stable.", "Without a U, r²SCAN+rVV10 can turn an insulating oxide or halide with moments into a metal.", "r²SCAN+rVV10 can give a metal moments that are too large, or that the real one lacks, and can choose the wrong order."], "caution": "The crystal's structure or ground state is in some doubt; see the notes after the results.", "structure": {"cell": {"a": 6.536, "c": 12.507}, "sites": [["Na", "2b", 0, 0, 0], ["Cu", "2c", "1/3", "2/3", 0.25], ["Ir", "2d", "2/3", "1/3", 0.25], ["Br", "12i", 0.0105, 0.3666, 0.6365]], "relaxed_in": "r²SCAN+rVV10", "starting_structure": "a calculated one from the Alexandria database"}, "values": {"anisotropy_constant_MJ_per_m3": null}, "ground_state": {"method": "r²SCAN+rVV10", "program": "dft", "energy_above_hull_meV_per_atom": 62, "magnetic_order": "ferromagnetic"}, "notes_on_the_results": {"notes": ["None of the figures below is given as a value, since it is an oxide or a halide that comes out as a metal, which is often false and then spoils the anisotropy.", "Spin–orbit coupling is added to the collinear state by second variation. In r²SCAN the spin moments within atomic spheres are Cu 0.43, Ir 0.13, Br 0.05 μB. The net spin moment gives μ₀M = 0.05 T.", "The spins come out lying in the plane at right angles to c. Along c they cost 0.60 meV per magnetic atom more, so K = −0.42 MJ/m³, to within about 0.29 from the k-points and their smearing.", "Orbital moments within atomic spheres, in second variation, with the spins along c and then along [1 −1 0], and positive where parallel to the atom's spin: Cu 0.013 and 0.007; Ir 0.055 and 0.074; Br 0.007 and 0.007 μB.", "The remaining notes are on the crystal's structure and ground state.", "The Cu ions lie on a symmetry axis and, by a rough count from the net moment, may have their d level partly filled. Uniform strains that split it led to no clearly lower state, but no run started from a Jahn–Teller distortion that alternates from ion to ion. So r²SCAN+rVV10 could have missed a gap that needs such a distortion, or an order of the orbitals or charges."]}, "run_times": {"this_property": ["r²SCAN single point with force-theorem magnetic anisotropy, 2 runs (18 atoms, 108 k-points, spin-polarised): 1.7 min and 8.5 min (864-point k-mesh for the non-self-consistent bands) on 16 vCPUs (Intel Xeon).", "pymatgen, Ewald sums of magnetic dipoles: 1 s on 4 vCPUs (AMD EPYC).", "Together these used 2.7 vCPU-hours."]}}